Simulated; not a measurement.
{"formula": "C12H24AgI3S6", "space_group": "C2/m", "property": "electric field gradients and quadrupole couplings", "method": {"name": "r²SCAN+rVV10", "program": "dft", "known_error": "In our tests on 74 crystals, 83 quadrupole couplings of various elements lay typically 10% from the measured ones, and within 25% four times in five, though small ones can be far off."}, "notes": ["The gradients are for atoms at rest. Vzz is the tensor's principal value of largest size. A coupling is the size of eQVzz/h, for the isotope's tabulated quadrupole moment Q (Stone, IAEA, INDC(NDS)-0833, 2021). A site's number counts its element's sites in the structure's order.", "Spin–orbit coupling is left out, which can move the gradients at and beside I. In our tests it moved some heavy elements' by next to nothing, and Bi's in Bi₂Se₃ by over half.", "Our tests had no ²H. Where water or a CH₃, NH₃ or NH₄ group turns, a measured coupling is an average, and can be far smaller.", "The remaining notes are on the crystal's structure and ground state.", "r²SCAN+rVV10 puts Cu's and Ag's filled d levels too high, so such a compound's gap is typically 0.6 to 1.1 eV too narrow, and can close."], "structure": {"cell": {"a": 18.493, "b": 11.673, "c": 5.161, "beta": 96.11}, "sites": [["Ag", "2a", 0, 0, 0], ["C", "8j", 0.0414, 0.2864, 0.0151], ["C", "8j", 0.1661, 0.158, 0.1852], ["C", "8j", 0.1796, 0.1218, 0.9105], ["H", "8j", 0.0621, 0.2684, 0.8286], ["H", "8j", 0.0625, 0.3694, 0.0845], ["H", "8j", 0.1659, 0.1915, 0.772], ["H", "8j", 0.1876, 0.0946, 0.3287], ["H", "8j", 0.1951, 0.2384, 0.2325], ["H", "8j", 0.2375, 0.103, 0.9083], ["S", "4i", 0.1294, 0, 0.7667], ["S", "8j", 0.0729, 0.1771, 0.2512], ["I", "2d", 0, 0.5, 0.5], ["I", "4i", 0.3409, 0, 0.4566]], "relaxed_in": "r²SCAN+rVV10", "starting_structure": "a measured one from the Crystallography Open Database"}, "values": {"sites": {"Ag": {"Vzz_1e21_V_per_m2": 6.01, "asymmetry": 0.12}, "C1": {"Vzz_1e21_V_per_m2": 2.46, "asymmetry": 0.57}, "C2": {"Vzz_1e21_V_per_m2": 2.26, "asymmetry": 0.48}, "C3": {"Vzz_1e21_V_per_m2": 2.37, "asymmetry": 0.41}, "H1": {"Vzz_1e21_V_per_m2": 2.67, "asymmetry": 0.03, "isotope": "2H", "quadrupole_coupling_size_MHz": 0.185, "highest_NQR_line_MHz": 0.14}, "H2": {"Vzz_1e21_V_per_m2": 2.72, "asymmetry": 0.03, "isotope": "2H", "quadrupole_coupling_size_MHz": 0.188, "highest_NQR_line_MHz": 0.142}, "H3": {"Vzz_1e21_V_per_m2": 2.67, "asymmetry": 0.04, "isotope": "2H", "quadrupole_coupling_size_MHz": 0.185, "highest_NQR_line_MHz": 0.14}, "H4": {"Vzz_1e21_V_per_m2": 2.71, "asymmetry": 0.04, "isotope": "2H", "quadrupole_coupling_size_MHz": 0.187, "highest_NQR_line_MHz": 0.142}, "H5": {"Vzz_1e21_V_per_m2": 2.7, "asymmetry": 0.03, "isotope": "2H", "quadrupole_coupling_size_MHz": 0.187, "highest_NQR_line_MHz": 0.142}, "H6": {"Vzz_1e21_V_per_m2": 2.66, "asymmetry": 0.03, "isotope": "2H", "quadrupole_coupling_size_MHz": 0.184, "highest_NQR_line_MHz": 0.139}, "S1": {"Vzz_1e21_V_per_m2": -23.4, "asymmetry": 0.71, "isotope": "33S", "quadrupole_coupling_size_MHz": 39.2, "highest_NQR_line_MHz": 21.2}, "S2": {"Vzz_1e21_V_per_m2": -23.1, "asymmetry": 0.68, "isotope": "33S", "quadrupole_coupling_size_MHz": 38.7, "highest_NQR_line_MHz": 20.8}, "I1": {"Vzz_1e21_V_per_m2": 146, "asymmetry": 0.01, "Vzz_axis": "towards a neighbouring I", "isotope": "127I", "quadrupole_coupling_size_MHz": 2425, "highest_NQR_line_MHz": 728}, "I2": {"Vzz_1e21_V_per_m2": 68.8, "asymmetry": 0.01, "Vzz_axis": "towards a neighbouring I", "isotope": "127I", "quadrupole_coupling_size_MHz": 1144, "highest_NQR_line_MHz": 343}}}, "ground_state": {"method": "r²SCAN+rVV10", "program": "dft", "energy_above_hull_meV_per_atom": 60, "magnetic_order": "none"}, "notes_on_the_results": {"notes": ["By Löwdin's projections, I1's p orbital along the axis of Vzz holds 1.07 electrons, and the two across it 1.96 each on average; I2's p orbital along the axis of Vzz holds 1.46 electrons, and the two across it 1.96 each on average. These counts move charge from anions to cations, so they compare only between sites with like neighbours, and to about 0.03 electron. In our tests such counts followed large changes of a gradient, but not always those of about 10%."]}, "run_times": {"this_property": ["r²SCAN+rVV10 single point with electric field gradients (46 atoms, 84 k-points): 15 s on 16 vCPUs (AMD EPYC).", "r²SCAN+rVV10 single point (46 atoms, 84 k-points): 38 s on 16 vCPUs (Intel Xeon).", "Together these used 14 vCPU-minutes."]}}